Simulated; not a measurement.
{"formula": "Ti2Cr", "space_group": "I4/mmm", "property": "relaxed structure and formation energy", "method": {"name": "r²SCAN", "program": "dft", "known_error": "On magnetic metals in our tests, it missed measured formation enthalpies by 0.08 eV per atom and volumes by 2% on average. Its competing phases and elements may have used any of our builds. Put on one zero, their energies agreed within 0.13 meV per atom in nine of ten, but about one magnetic run in fifty ended in another state."}, "notes": ["A learned potential took the relaxation's first steps, and DFT finished it. No distortion of lower symmetry was looked for, except any that an order of spins or orbitals brings, so the crystal may be unstable against one.", "The hull is built from a list of measured and predicted phases of these elements, in the same method. Most of those were relaxed by a learned potential and then loosely by DFT, which in a few left the potential's cell as it was.", "In our tests the cohesive energies of 22 transition metals missed by 0.4 eV per atom on average, and a compound carries its elements' errors in proportion.", "The states at the Fermi level are averaged over about 0.1 eV.", "The formation energy is relative to ω-Ti (lower in r²SCAN than its usual form) and antiferromagnetic bcc Cr.", "Our list of phases has no other structure of this formula, so none was compared.", "r²SCAN puts the magnetic metals Cr, Fe and Co too low in energy beside many of their compounds, so one that has been made can seem unstable, most of all where that element is among its competing phases. In our tests, the formation energies of CoSb, Co₂P, Zr₂Co, HfCo₂, FeGe, FeSi and Cr₃Si lay about 0.1 to 0.2 eV per atom above measured ones, but those of Pt's alloys with Cr or Fe (CrPt₃, FePt, FePt₃ and Fe₃Pt) lay about as far below.", "r²SCAN can give a metal moments that are too large, or that the real one lacks, and can choose the wrong order.", "r²SCAN's large moments on Cr made several metals' volumes over 5% too large in our tests."], "caution": "Some of these results are doubtful; see the notes after them.", "structure": {"cell": {"a": 3.16, "c": 9.866}, "sites": [["Ti", "4e", 0, 0, 0.3339], ["Cr", "2a", 0, 0, 0]], "relaxed_in": "r²SCAN", "before_relaxation": {"source": "a calculated one from the Open Quantum Materials Database", "space_group": "I4/mmm", "cell": {"a": 3.054, "c": 9.584}, "sites": [["Ti", "4e", 0, 0, 0.352], ["Cr", "2a", 0, 0, 0]]}}, "values": {"formation_energy_eV_per_atom": 0.064, "energy_above_hull_meV_per_atom": 64, "cohesive_energy_eV_per_atom": 4.22, "band_gap_eV": 0.0, "states_at_fermi_level_per_eV_per_atom": 0.56, "unenhanced_sommerfeld_coefficient_mJ_per_K2_per_mol_of_atoms": 1.31, "density_g_per_cm3": 4.98, "volume_Å3_per_atom": 16.42, "magnetic_order": "antiferromagnetic", "kind_of_order_is_decided_in_this_method": true, "net_moment_μB_per_formula_unit": 0.0, "dimensions_of_bonding": 3, "is_polar": false, "nearest_neighbours_Å": {"Ti–Cr": 2.77}, "neighbours": {"Ti": "4 Cr at 2.77 Å and 9 Ti (4 at 2.78, 4 at 3.16 and 1 at 3.28 Å)", "Cr": "8 Ti at 2.77 Å and 4 Cr at 3.16 Å"}, "lowest_mixture_of_other_formulas": [{"formula": "Ti", "share_of_atoms": 0.667}, {"formula": "Cr", "share_of_atoms": 0.333}], "energy_above_that_mixture_meV_per_atom": 64}, "notes_on_the_results": {"notes": ["In its magnetic order, a distortion strains the crystal by up to 0.9%, which is averaged out in the structure that is given."]}, "run_times": {"relaxation_and_ground_state": ["The learned potential PET-OMat, first guess at the structure, which DFT may not use (3 atoms): 15 s on 4 vCPUs (AMD EPYC).", "r²SCAN single point, 2 runs (3 atoms, spin-polarised): 10 s (243 k-points) and 73 s (576 k-points, light settings) on 4 vCPUs (Intel Xeon).", "r²SCAN relaxation (3 atoms, 800 k-points, spin-polarised, 7 steps): 22 s on 4 vCPUs (Intel Xeon).", "r²SCAN relaxation, 5 runs (spin-polarised): from 7 s (3 atoms, 4,608 k-points, 5 steps) to 26 s (6 atoms, 432 k-points, 9 steps) on 16 vCPUs, summing to 81 s.", "r²SCAN single point, 25 runs: from 8 s (3 atoms, 576 k-points, spin-polarised, light settings) to 32 s (6 atoms, 900 k-points, spin-polarised) on 4 vCPUs (Intel Xeon), summing to 5.9 min.", "r²SCAN single point with band energies (6 atoms, 900 k-points, bands at 382 k-points, spin-polarised): 17 s on 16 vCPUs (Intel Xeon).", "Together these used 58 vCPU-minutes."]}}